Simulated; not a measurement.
{"formula": "LaAgAu2", "space_group": "Fm-3m", "property": "optical response and colour of a metal", "method": {"name": "r²SCAN", "program": "dft", "known_error": "In our tests on 21 metals, its reflectance near 633 nm missed the measured one by 4 percentage points in the median, but by 19 to 28 in copper, TiN and AuAl₂, and in an earlier test by 38 in VN."}, "notes": ["The spectrum is that of independent particles, without local fields or spin–orbit coupling. The free electrons' damping isn't calculated, but taken as 0.1 eV. The transitions between bands are smeared by 0.1 eV, and their lifetimes, which would smooth peaks and dips, are left out.", "A reflectance is a flat surface's at normal incidence, and the colour is that of its mirror reflection in daylight. They and ε are means over polarisations. The film is free-standing and has that mean ε, and the sunlight is AM1.5G. The sphere is far smaller than the wavelength, and a value for a range is a mean over photon energy. The dip is the lowest clear local minimum from 390 to 750 nm, and its place is only rough.", "r²SCAN puts the filled d bands of Ag and Au too high, so any transitions from them begin too low, in a true metal by some tenths of an eV. r²SCAN misplaces the f levels of La, so the transitions from or to them are unreliable.", "The lowest plasmon is taken as the first energy at which ε₁ rises through zero with an ε₂ under 2, or under 5 if that zero is sharp. The strongest peak of energy loss can lie far higher. Over 8 eV ε₁ often grazes zero, so the plasmon can be many eV wide, and another zero could have counted. Its energy hasn't been tested against measurement."], "structure": {"cell": {"a": 7.126}, "sites": [["La", "4a", 0, 0, 0], ["Ag", "4b", 0.5, 0.5, 0.5], ["Au", "8c", 0.25, 0.25, 0.25]], "relaxed_in": "r²SCAN", "starting_structure": "a calculated one from the Open Quantum Materials Database"}, "values": {"unscreened_plasma_energy_of_free_electrons_eV": 4.83, "lowest_plasmon_eV": 11.37, "interband_onset_eV": null, "reflectance_percent": {"450 nm": 52, "550 nm": 58, "633 nm": 55, "650 nm": 58}, "permittivity_at_633_nm": {"ε1": -4.7, "ε2": 12}, "dip_in_reflectance": {"wavelength_nm": 620, "reflectance_percent": 54}, "interband_ε2": {"0.5 eV": 45, "0.75 eV": 32, "1 eV": 29, "1.25 eV": 43, "1.5 eV": 21, "2 eV": 12, "3 eV": 5.5, "5 eV": 5.6}, "plasmonic_quality_−ε1/ε2_at_633_nm": 0.41, "colour_CIELAB": {"L*": 80, "a*": -5, "b*": 5, "C*": 7}, "sunlight_absorbed_by_an_opaque_piece_percent": 37, "daylight_through_a_10_nm_film_percent": 33, "absorption_of_a_small_sphere_in_water_um2_per_um3": {"400 to 700 nm": 30, "700 to 1350 nm": 4.7}, "mean_interband_ε2_from_800_to_2500_nm": 33}, "ground_state": {"method": "r²SCAN", "program": "dft", "energy_above_hull_meV_per_atom": 43, "magnetic_order": "none"}, "notes_on_the_results": {"notes": ["The mean ε₁ first rises through zero at 1.16 eV, but with an ε₂ of 36 that is too damped to count as a plasmon. The lowest zero that is sharp, or has little loss, is the plasmon at 11.37 eV.", "Up to 8 eV, the mean ε₂ of the transitions between bands has local peaks of 45 at 1.3 eV, 11 at 4.1 eV and 9.5 at 5.8 eV. It is already over 1 at 0.3 eV, the lowest energy that is looked at, so no onset is given. A clear window, in which it stays under 1 just above the plasmon, is looked for only where the plasmon lies under 5 eV.", "Between 0.5 and 5 eV, a small sphere of it in water absorbs with its most prominent peak at 3.24 eV, where its cross-section for each volume is 56 μm² per μm³ and ε is −0.95 + 4.8i. The sphere's plasmon needs ε₁ near −3.5 and a small ε₂."]}, "run_times": {"this_property": ["r²SCAN single point with independent-particle optics (4 atoms, 9×9×9 k-mesh, 74 bands, k·p interpolation between the k-points): 34 s on 4 vCPUs (AMD EPYC)."]}}